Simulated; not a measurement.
{"formula": "Cr3AsN", "space_group": "I4/mcm", "property": "magnetic ground state among collinear orders", "method": {"name": "r²SCAN", "program": "dft", "known_error": "On metals of V to Ni other than oxides and halides in our tests, it told rightly whether a magnet has a net moment or is an antiferromagnet in 82 of 96, made strong magnets' net moments 14% too large on average, and gave moments to 13 of 22 that have no magnetic order. Its competing phases and elements may have used one too. Put on one zero, their energies agreed within 0.13 meV per atom in nine of ten, but about one magnetic run in fifty ended in another state."}, "notes": ["The moments are spins alone, and a site's is that within a sphere whose radius is about 0.4 of its atom's shortest bond.", "A label such as Cr1 counts that element's sites, in the structure's order.", "Moments that are too large can reverse the polarisation's sign, as they do in iron.", "A real form can lie above another if it is made at high pressure or temperature. DFT can also misrank two forms, as r²SCAN puts rutile above anatase, and hcp Co above bcc.", "In our tests r²SCAN made most magnetic metals' net moments too large, a few by over half. A weak moment can be several times too large, and even a large one may not be real.", "r²SCAN's large moments on Cr made several metals' volumes over 5% too large in our tests.", "r²SCAN puts the magnetic metals Cr, Fe and Co too low in energy beside many of their compounds, so this crystal's energy above the hull may be too high."], "caution": "Some of these results are doubtful; see the notes after them.", "values": {"magnetic_order": "ferrimagnetic", "kind_of_order_is_decided_in_this_method": false, "net_moment_μB_per_formula_unit": 1.07, "magnetisation_T": 0.21, "site_moments_μB": {"Cr1": -2.56, "Cr2": 1.7, "N": -0.04}, "spin_polarisation_at_fermi_level_percent": -13, "list_of_orders": [{"order": "the ground state's order (spins opposed in none of the Cr2–Cr2 pairs at 2.63 Å, none at 2.80 Å, all of the Cr1–Cr2 pairs at 2.87 Å, none of the Cr1–Cr1 pairs at 3.79 Å, none of the Cr2–Cr2 pairs at 3.96 Å and none of the Cr1–Cr1 pairs at 4.15 Å)", "energy_meV_per_magnetic_atom": -312}, {"order": "spins opposed in all of the Cr2–Cr2 pairs at 2.63 Å, half at 2.80 Å, 3/4 of the Cr1–Cr2 pairs at 2.87 Å, half of the Cr1–Cr1 pairs at 3.79 Å, none of the Cr2–Cr2 pairs at 3.96 Å and none of the Cr1–Cr1 pairs at 4.15 Å", "energy_meV_per_magnetic_atom": -261}, {"order": "spins opposed in all of the Cr2–Cr2 pairs at 2.63 Å, half at 2.80 Å, half of the Cr1–Cr2 pairs at 2.87 Å, all of the Cr1–Cr1 pairs at 3.79 Å, all of the Cr2–Cr2 pairs at 3.96 Å and all of the Cr1–Cr1 pairs at 4.15 Å", "energy_meV_per_magnetic_atom": -216}, {"order": "parallel spins", "energy_meV_per_magnetic_atom": 0}]}, "structure": {"cell": {"a": 5.357, "c": 8.293}, "sites": [["Cr", "4a", 0, 0, 0.25], ["Cr", "8h", 0.1737, 0.6737, 0], ["As", "4b", 0, 0.5, 0.25], ["N", "4c", 0, 0, 0]], "relaxed_in": "r²SCAN", "starting_structure": "a measured one from the Crystallography Open Database"}, "ground_state": {"method": "r²SCAN", "program": "dft", "energy_above_hull_meV_per_atom": 137}, "notes_on_the_results": {"notes": ["By their coarse meshes of k-points, the list's energies can be several meV off.", "The polarisation is averaged over about 0.1 eV, and is negative since it favours the minority spin.", "Another structure of this formula, one built by analogy in space group Cmcm, lies 26 meV per atom below the crystal.", "The magnetic order is undecided, since the lowest states are too close to rank with confidence. One of them has opposed spins and no net moment, and the values are for another. Spins are parallel out to 2.80 Å, and opposed in all of the Cr1–Cr2 pairs at 2.87 Å and in none of the Cr1–Cr1 pairs at 3.79 Å. The pairs that N bridges at over 140° are Cr–N–Cr at 3.96 Å (180°) and 4.15 Å (180°), all parallel.", "No state is clearly lower than this one, of those found from 31 collinear starts. The list's distances and energies, per Cr, are from rougher runs with fewer k-points, on one structure close to the final one. With the two compared states relaxed and with the full k-points, this state lies 255 meV per Cr below parallel spins. The list leaves out further states, from −170 up."]}}